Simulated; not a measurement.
{"formula": "CuSe3O9", "space_group": "Cc", "property": "effective masses", "method": {"name": "r²SCAN without spin–orbit coupling or phonons, as the bare bands' conductivity masses, averaged over each edge's carriers at 300 K", "program": "The DFT code and BoltzTraP2 26.3.1"}, "notes": ["A carrier's mass is the harmonic mean over directions.", "The distance to the next band is the least at one k-point, among the states within 0.1 eV of the edge.", "A density-of-states mass is that of one band with both spins which would hold as many carriers.", "The moments are held in their order, which a real crystal may have lost at 300 K. Another order, even of nearly the same energy, can halve or double a heavy mass.", "Values are capped at 50 mₑ. A heavier mass is only rough, and the interpolation's noise can make it far too light.", "Coordinates of k are in the reciprocal axes of the conventional cell.", "The remaining notes are on the crystal's structure and ground state.", "r²SCAN binds monovalent Cu in oxides too weakly against divalent Cu and the metal, by about 0.1 eV for each Cu atom in our test against measurement. So it makes Cu₂O unstable against CuO and Cu, though the real one is stable.", "r²SCAN can choose the wrong magnetic order, or give one to a crystal that really has none."], "caution": "Some of these results are doubtful; see the notes after them.", "structure": {"cell": {"a": 12.58, "b": 7.968, "c": 9.811, "beta": 124.78}, "sites": [["Cu", "4a", 0, 0.1679, 0], ["Se", "4a", 0.14, 0.1428, 0.8156], ["Se", "4a", 0.2075, 0.4835, 0.2048], ["Se", "4a", 0.347, 0.2108, 0.6485], ["O", "4a", 0.0066, 0.1305, 0.8127], ["O", "4a", 0.1, 0.0597, 0.6426], ["O", "4a", 0.0963, 0.4172, 0.7093], ["O", "4a", 0.1575, 0.3094, 0.0973], ["O", "4a", 0.2622, 0.1072, 0.4767], ["O", "4a", 0.2429, 0.3997, 0.5843], ["O", "4a", 0.3387, 0.4644, 0.3913], ["O", "4a", 0.3717, 0.1466, 0.8186], ["O", "4a", 0.4822, 0.2781, 0.6775]], "relaxed_in": "r²SCAN", "starting_structure": "a calculated one from the Alexandria database"}, "values": {"electron_mass_mₑ": 10, "electron_masses_by_direction_mₑ": {"at 8° from a": 9.0, "at 8° from the normal to the ab plane": 9.7, "along b": 12}, "electron_density_of_states_mass_mₑ": 4.1, "effective_density_of_conduction_states_at_300_K_per_cm3": 2.1e+20, "conduction_bottom_at": "zone-boundary point k = (1, 0, 0)", "distance_to_the_next_conduction_band_of_its_spin_eV": 0.0, "distance_to_the_conduction_bottom_of_the_other_spin_eV": 1.18, "hole_mass_mₑ": 14, "hole_masses_by_direction_mₑ": {"along c": 6.2, "along b": 24, "normal to the bc plane": "over 50"}, "hole_density_of_states_mass_mₑ": 8.7, "effective_density_of_valence_states_at_300_K_per_cm3": 6.5e+20, "valence_top_at": "near k = (0, 0.5, 0)", "distance_to_the_next_valence_band_of_its_spin_eV": 0.0, "distance_to_the_valence_top_of_the_other_spin_eV": 0.27}, "ground_state": {"method": "r²SCAN", "program": "dft", "energy_above_hull_meV_per_atom": 76, "magnetic_order": "ferromagnetic"}, "notes_on_the_results": {"notes": ["Holes, whose edge lies at a point near k = (0, 0.5, 0): 6.19 mₑ along c, 23.6 along b and 240 normal to the bc plane, with a harmonic mean of 14.4. Their density-of-states mass, that of one band with both spins which would hold as many carriers as all their valleys do, is 8.71 mₑ. At the edge's own wavevector, the next band of its spin lies 0.16 eV lower. Among the states within 0.1 eV of the edge, that vertical distance falls to zero. The other spin's edge lies about 0.27 eV lower.", "The gap of these bands, 1.49 eV, is well under HSE06's, 3.78, but HSE06 can overstate the gaps of such compounds, so either may be the nearer.", "The remaining notes are on the crystal's structure and ground state.", "Without a U, the gap in r²SCAN of a compound with moments on an open d shell can be several times too narrow."], "on_the_method": {"known_error": "We have no test on magnets or on bands as narrow as its electrons' and holes', whose masses depend strongly on the functional, and whose real carriers often hop as small polarons."}}, "run_times": {"this_property": ["r²SCAN single point with band energies, 6 runs (26 atoms, 128 k-points, spin-polarised): from 41 s (bands at 47 k-points) to 3.7 min (bands at 320 k-points) on 16 vCPUs (AMD EPYC), summing to 12 min.", "BoltzTraP2, band interpolation and Boltzmann transport (26 atoms, 7 bands, 266 irreducible k-points): 5 s on 4 vCPUs (AMD EPYC).", "Together these used 3.3 vCPU-hours."]}}